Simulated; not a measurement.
{"formula": "KTl4I5", "space_group": "Immm", "property": "spin–orbit splittings at the band edges", "method": {"name": "r²SCAN with spin–orbit coupling", "program": "dft", "known_error": "In our tests on 11 semiconductors with no atom heavier than tellurium, r²SCAN's split-off energies were typically 5% under the measured ones (in Carrier and Wei, arXiv:cond-mat/0403409), while its gaps are usually too narrow, and its spin splittings have had only one test against measurement (Sakano et al., arXiv:1205.3005)."}, "notes": ["The bands, and so the gap, were made self-consistent with spin–orbit coupling, with no atom moved.", "The crystal has an inversion, which with time reversal keeps every level twofold, so no band's spins are split.", "Coordinates of k are in the reciprocal axes of the conventional cell.", "The remaining notes are on the crystal's structure and ground state.", "Without spin–orbit coupling, the gap in r²SCAN+rVV10 of a halide of Tl or Pb is typically about 10% too narrow.", "With spin–orbit coupling a gap in r²SCAN+rVV10 is usually too narrow, so it needn't be nearer the real one than the gap without."], "values": {"r²SCAN_gap_without_the_coupling_eV": 2.65, "r²SCAN_gap_with_the_coupling_eV": 2.24, "valence_top_at": "near k = (0, 0.46, 0.04)", "conduction_bottom_at": "near k = (0, 0.46, 0.04)", "valence_spin_splitting_meV": 0, "valence_spin_splitting_coefficient_α_eV_Å": 0, "conduction_spin_splitting_meV": 0, "conduction_spin_splitting_coefficient_α_eV_Å": 0}, "structure": {"cell": {"a": 4.919, "b": 6.96, "c": 24.675}, "sites": [["K", "2a", 0, 0, 0], ["Tl", "4i", 0, 0, 0.2003], ["Tl", "4i", 0, 0, 0.3997], ["I", "2d", 0.5, 0, 0.5], ["I", "4j", 0.5, 0, 0.0997], ["I", "4j", 0.5, 0, 0.2999]], "relaxed_in": "r²SCAN+rVV10", "starting_structure": "a calculated one from the Alexandria database"}, "ground_state": {"method": "r²SCAN+rVV10", "program": "dft", "energy_above_hull_meV_per_atom": 17, "magnetic_order": "none"}, "notes_on_the_results": {"notes": ["Without the coupling, neither edge is a threefold level that lies clear of the other bands, so no split-off energy is given."]}, "run_times": {"this_property": ["r²SCAN single point, 2 runs (10 atoms): 13 s (25 k-points) and 25 s (96 k-points) on 4 vCPUs (Intel Xeon).", "r²SCAN single point with band energies, 4 runs (10 atoms, 25 k-points): from 19 s (bands at 11 k-points) to 32 s (bands at 37 k-points) on 4 vCPUs (Intel Xeon), summing to 1.7 min.", "r²SCAN+SOC single point with band energies (10 atoms, 25 k-points, with a search for the band edges over many further k-points): 18 s on 16 vCPUs (Intel Xeon).", "Together these used 14 vCPU-minutes."]}}